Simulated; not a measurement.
{"formula": "ScIrGaAl4", "space_group": "P4/mmm", "property": "Mössbauer parameters", "of": {"nucleus": "193Ir"}, "method": {"name": "r²SCAN", "program": "dft", "known_error": "These runs use's own PAW data, which differ from the ground state's."}, "notes": ["Spin–orbit coupling is left out, which can move the gradients at and beside Ir. In our tests it moved some heavy elements' by next to nothing, and Bi's in Bi₂Se₃ by over half."], "structure": {"cell": {"a": 4.207, "c": 6.68}, "sites": [["Sc", "1a", 0, 0, 0], ["Ir", "1b", 0, 0, 0.5], ["Ga", "1c", 0.5, 0.5, 0], ["Al", "4i", 0, 0.5, 0.2976]], "relaxed_in": "r²SCAN", "starting_structure": "a calculated one from the Open Quantum Materials Database"}, "values": {"sites": {"Ir": {"isomer_shift_mm_per_s": 0.8, "quadrupole_splitting_mm_per_s": 1.36, "Vzz_1e21_V_per_m2": 8.84, "asymmetry": 0, "Vzz_axis": "along c"}}}, "ground_state": {"method": "r²SCAN", "program": "dft", "energy_above_hull_meV_per_atom": 2, "magnetic_order": "none"}, "notes_on_the_results": {"notes": ["The parameters are for atoms at rest. Velocities are for the γ ray of 73 keV. The splitting has the sign of eQVzz, for the ground level's tabulated quadrupole moment Q of +751 mb (Stone, IAEA, INDC(NDS)-0833, 2021).", "By Löwdin's projections in the DFT code, Ir's d orbitals hold 8.24 electrons, and dxy + dx²−y² − (dxz + dyz)/2 − dz² is 0.00, with z along the axis of Vzz. These counts move charge from anions to cations, so they compare only between sites with like neighbours, and to about 0.03 electron. A positive imbalance makes Vzz more positive, but uneven p orbitals, which aren't counted, often outweigh it.", "The isomer shift is against Ir metal, from the density at the nucleus by a straight line that is fitted to the measured shifts of 7 sites. So few sites make the known error itself unsure, and five of them are complex ions, which we calculated in salts of our own choice."]}, "run_times": {"this_property": ["r²SCAN single point with electric field gradients (7 atoms, 3,388 k-points): 17 s on 4 vCPUs (Intel Xeon).", "r²SCAN single point with electric field gradients on a coarser k-mesh as a check (7 atoms, 1,536 k-points): 13 s on 4 vCPUs (Intel Xeon).", "r²SCAN single point (7 atoms, 720 k-points): 14 s on 4 vCPUs (AMD EPYC).", "Together these used 2.9 vCPU-minutes."]}}